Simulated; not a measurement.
{"title": "Al(CH₃)₃(g) → Al(CH₃)₂* + CH₃*, at an adatom and the nearest rest atom (bare Al and bare N) on AlN(000-1)-2×2 with Al adatoms", "sort": "dissociative adsorption", "process": "epitaxy on AlN from the vapour, or its doping, pretreatment or contamination", "equation": "Al(CH₃)₃(g) → Al(CH₃)₂* + CH₃*", "surface": "AlN(000-1)-2×2 with Al adatoms: the face that ends in N, with one adatom over a hollow and one rest atom in each 2×2 unit. It is clean. The site is an adatom and the nearest rest atom (Al and N), which are bare. In the equation, * marks a group on the surface.", "molecules": ["trimethylaluminium"], "series": [{"series": "dissociative adsorption, as the crystal changes (reaction: Al(CH₃)₃(g) → Al(CH₃)₂* + CH₃*; face: (000-1)-2×2 with metal adatoms; cover of the other sites: none; site: an adatom and the nearest rest atom)", "what_changes": "the crystal", "here": "AlN, at an adatom and the nearest rest atom (bare Al and bare N)"}, {"series": "dissociative adsorption, as the face changes (reaction: Al(CH₃)₃(g) → Al(CH₃)₂* + CH₃*; crystal: AlN; cover of the other sites: none)", "what_changes": "the face", "here": "(000-1)-2×2 with metal adatoms, at an adatom and the nearest rest atom (bare Al and bare N)"}, {"series": "dissociative adsorption, as the reaction changes (crystal: AlN; face: (000-1)-2×2 with metal adatoms; cover of the other sites: none; at an adatom and the nearest rest atom (bare Al and bare N))", "what_changes": "the reaction", "here": "Al(CH₃)₃(g) → Al(CH₃)₂* + CH₃*"}], "method": {"slab": "The slab has 8 atomic layers, and was built at the bulk's r²SCAN+rVV10 lattice constants. Its lowest two layers are held, as is the underside's ending of H on three dangling bonds in four and NH₃ on the fourth. The top's reconstruction and cover were chosen, and weren't tested against others. For this record DFT relaxed all but the 45 held atoms of the slab's 120 (Al₅₁N₅₁H₁₈), in a periodic cell of 10.75 by 10.75 Å at 120° (1.00 nm²) that is 27.5 Å high.", "dft": "Plane-wave PAW DFT in our DFT code, with a cutoff of 510 eV (around which the plane waves fade out), a 2×2 mesh of k-points shifted from Γ by 0.5 and 0.5 of a step, Gaussian smearing of 0.02 eV and a dipole correction. Each gas is one molecule in a box, at the same cutoff. Structures were converged on r²SCAN+rVV10's own forces, to 0.03 eV/Å unless a doubt says otherwise, by our optimiser, in which a learned potential only chooses the next point. Each energy is then a single point with a search for lower electronic states, magnetic ones included. The values in HSE06-D3(BJ), rev-vdW-DF2, RPBE and ωB97M-V are such single points on r²SCAN+rVV10's structures, and not those methods' own minima or saddles. RPBE has no dispersion term, so can put a state that dispersion binds, as it does a large adsorbed molecule, far too high. The values on a finer k-mesh are single points on the same structures. VASP 6.6.1 repeated r²SCAN+rVV10's single points, with its own PAW datasets and a cutoff of 600 eV.", "search": "Paths were searched with the potential PET-MAD (PET-MAD-S 1.6, learned from r²SCAN without spin), with D3(BJ) added. From 2 choices of reacting atoms it relaxed 100 poses with the bonds half made, tried to climb from 13 of them to saddles, and drove the bonds from 10 other starts, and found 7 paths, repeats included. The choices were of these sorts: Al(CH₃)₂ goes to the Al adatom and CH₃ to the N rest atom; Al(CH₃)₂ goes to the N rest atom and CH₃ to the Al adatom. 2 of the lowest paths were then tried in DFT. The record gives one that runs downhill from the gas if there is one, and otherwise the lowest, preferring those without side reactions. Each saddle has a negative curvature in DFT, and was followed down on both sides. A lower path, or another reaction altogether, may exist. Any barrier between the gas and the path's start wasn't searched for in DFT.", "zero_point_terms": "They are harmonic, from the vibrations of 15 atoms at and around the reacting bonds, with all the others held. Each is for r²SCAN+rVV10's own states, and needn't suit a method whose value is between others. None is given for a value whose free molecule isn't wholly among those atoms.", "warnings": "The optimiser's points go through the program's interface for dynamics, which can warn of a trajectory's energy whenever the search jumps to an unrelated structure. A real change of electronic state at a given structure shows against its single point, and is then listed as a doubt."}, "known_errors": ["This sort of step missed our check against measurements. Against 3 measured activation energies of hydrides' and HCl's sticking on Si(001) and Ge(001), with zero-point terms added and the lowest of our mechanisms for each, r²SCAN+rVV10 was off by 0.33 eV on average (98% of their mean size), and too low in each. On the same structures the error was 0.26 eV (77%) in HSE06-D3(BJ), 0.21 eV (62%) in rev-vdW-DF2, 0.19 eV (57%) in RPBE. An apparent activation energy of sticking is only a rough measure of the saddle's energy from the gas.", "In 94 random steps of this kind, a second search with two to four times the tries found a path more than 0.1 eV lower, or one with no barrier, in 6, where barriers averaged 1.0 eV. Six slower ones hadn't ended, and neither search can find a mechanism that wasn't among its routes.", "On our structures, mostly of non-metals, VASP's single points repeated 133 of r²SCAN+rVV10's barriers to 0.008 eV on average (1% of their mean size), and 159 reaction energies to 0.012 eV (1%). A finer k-mesh moved such values by under 0.01 eV on average (under 1%), and by 0.17 eV at most.", "Energies are electronic ones, extrapolated to no smearing, with no zero-point, thermal or entropy terms and no spin–orbit coupling. They hold for this slab and coverage, and the slab's size wasn't varied for this case."], "doubts": ["Some of these results are doubtful; see the notes after them."], "reacting_bonds": {"site_and_mechanism": "Al(CH₃)₂ goes to the N rest atom and CH₃ to the Al adatom", "bonds_to_form": ["Al121–N4", "C122–Al119"], "bonds_to_break": ["Al121–C122"]}, "outcome": "One saddle was found on the path.", "values": [{"quantity": "barrier", "definition": "The energy of the saddle less that of the path's start.", "eV": {"r²SCAN+rVV10": 0.07, "HSE06-D3(BJ)": 0.06, "rev-vdW-DF2": 0.08, "RPBE": 0.1, "ωB97M-V": 0.07, "r²SCAN+rVV10 on a finer k-mesh": 0.07, "r²SCAN+rVV10 in VASP": 0.07}, "agreement": "The slab's 4 methods with dispersion span 0.02 eV.", "zero_point_term_to_add_eV": {"r²SCAN+rVV10": -0.01}}, {"quantity": "saddle's energy from the gas", "definition": "The energy of the saddle less that of the reactants apart. It's negative where the saddle lies below the gas's level.", "eV": {"r²SCAN+rVV10": -3.49, "HSE06-D3(BJ)": -3.83, "rev-vdW-DF2": -3.05, "RPBE": -1.97, "ωB97M-V": -3.6, "r²SCAN+rVV10 on a finer k-mesh": -3.49, "r²SCAN+rVV10 in VASP": -3.55}, "agreement": "The slab's 4 methods with dispersion agree on the sign, and span 0.78 eV, or 22% of r²SCAN+rVV10's value. RPBE, without dispersion, has the same sign as r²SCAN+rVV10."}, {"quantity": "reverse barrier, with further reactions", "definition": "The energy of the saddle less that of the path's end. It isn't that of the equation as written, since other bonds have changed too (in the path's end, N2–Al121, N11–Al121 and Al120–C126 formed, and Al121–C126 parted).", "eV": {"r²SCAN+rVV10": 2.02, "HSE06-D3(BJ)": 2.12, "rev-vdW-DF2": 2.08, "RPBE": 2.54, "ωB97M-V": 2.15, "r²SCAN+rVV10 on a finer k-mesh": 2.02, "r²SCAN+rVV10 in VASP": 2.02}, "agreement": "The slab's 4 methods with dispersion span 0.13 eV, or 6% of r²SCAN+rVV10's value.", "zero_point_term_to_add_eV": {"r²SCAN+rVV10": -0.03}}, {"quantity": "adsorption energy", "definition": "The energy of the path's start less that of the reactants apart. It's negative where the gas binds, before it reacts. Only places near the reacting sites were searched.", "eV": {"r²SCAN+rVV10": -3.57, "HSE06-D3(BJ)": -3.89, "rev-vdW-DF2": -3.13, "RPBE": -2.07, "ωB97M-V": -3.67, "r²SCAN+rVV10 on a finer k-mesh": -3.57, "r²SCAN+rVV10 in VASP": -3.62}, "agreement": "The slab's 4 methods with dispersion agree on the sign, and span 0.76 eV, or 21% of r²SCAN+rVV10's value. RPBE, without dispersion, has the same sign as r²SCAN+rVV10."}, {"quantity": "reaction energy, with further reactions", "definition": "The energy of the path's end less that of the reactants apart. It's negative where the step releases energy. The product is the minimum in which this path ends, and may not be the lowest. It isn't that of the equation as written, since other bonds have changed too (in the path's end, N2–Al121, N11–Al121 and Al120–C126 formed, and Al121–C126 parted).", "eV": {"r²SCAN+rVV10": -5.52, "HSE06-D3(BJ)": -5.95, "rev-vdW-DF2": -5.12, "RPBE": -4.51, "ωB97M-V": -5.75, "r²SCAN+rVV10 on a finer k-mesh": -5.52, "r²SCAN+rVV10 in VASP": -5.58}, "agreement": "The slab's 4 methods with dispersion agree on the sign, and span 0.83 eV, or 15% of r²SCAN+rVV10's value. RPBE, without dispersion, has the same sign as r²SCAN+rVV10."}], "notes": ["In the potential, 4 of the 7 paths that were found reached the product with no saddle.", "No rate is given, since the barrier or the vibrations that were calculated don't support one."], "states": {"about": "All of these are r²SCAN+rVV10's, unless a key names another method. An atom's number is its place in the cell, and a bonded neighbour is any atom within about 1.3 times the sum of the covalent radii, which at a saddle can be a mere contact. Energies count from the surface before the step, with any arriving gas far away. An imaginary wavenumber is from DFT's curvature along a direction that the optimiser's model gave, so its size is a lower limit. Stiff vibrations are the harmonic ones above 1300 cm⁻¹, of the atoms around the reacting bonds alone. A slab's gap and edges are those of the whole thin slab at its k-points, surface states and underside included, so they aren't the material's own. Those points omit Γ, so they can overstate even the slab's gap, and serve only to compare states. Where a molecule has no bound empty level, its LUMO is a state of its box. The dipole is the whole cell's, and is positive where its positive end is on top.", "in_order": [{"state": "the surface before the step", "is": "a minimum", "bonded_neighbours_Å": {"N4": "Al16 1.78, Al18 1.78, Al13 1.78", "Al119": "N10 1.86, N5 1.86, N8 1.86"}, "bader_charges_e": {"N4": -2.45, "Al119": 2.3}, "gap_eV": {"r²SCAN+rVV10": 1.77, "HSE06-D3(BJ)": 2.37}, "band_edges_from_the_vacuum_eV": {"r²SCAN+rVV10": {"highest_filled": -4.38, "lowest_empty": -2.61}, "HSE06-D3(BJ)": {"highest_filled": -4.71, "lowest_empty": -2.34}}, "dipole_e_Å": 0.97}, {"state": "the arriving gas", "is": "a molecule of AlC₃H₉", "lengths_Å": {"Al121–C122": 1.95}, "stiff_vibrations_per_cm": [1443, 1447, 3010, 3071, 3097], "bonded_neighbours_Å": {"Al121": "C130 1.95, C126 1.95, C122 1.95", "C122": "H124 1.09, H125 1.09, H123 1.10, Al121 1.95"}, "bader_charges_e": {"Al121": 2.35, "C122": -0.75}, "homo_lumo_gap_eV": {"r²SCAN+rVV10": 5.76, "HSE06-D3(BJ)": 6.41}}, {"state": "the path's start", "is": "a minimum", "energy_eV": -3.57, "lengths_Å": {"Al121–N4": 1.92, "C122–Al119": 2.45, "Al121–C122": 2.06}, "stiff_vibrations_per_cm": [1465, 1500, 2895, 2999, 3075], "bonded_neighbours_Å": {"N4": "Al13 1.87, Al16 1.87, Al18 1.87, Al121 1.92", "Al119": "N10 1.89, N5 1.89, N8 1.89, C122 2.45", "Al121": "N4 1.92, C130 2.06, C126 2.06, C122 2.06", "C122": "H125 1.09, H124 1.10, H123 1.10, Al121 2.06, Al119 2.45"}, "bader_charges_e": {"N4": -2.51, "Al119": 2.41, "Al121": 2.42, "C122": -0.73, "sum over the atoms from the gas": -0.07}, "gap_eV": {"r²SCAN+rVV10": 2.62, "HSE06-D3(BJ)": 3.26}, "dipole_e_Å": 1.04, "other_bonds_since_the_reactants": "Al118–C130 and Al120–C126 formed"}, {"state": "the saddle", "is": "a saddle", "energy_eV": -3.49, "lengths_Å": {"Al121–N4": 1.91, "C122–Al119": 2.21, "Al121–C122": 2.17}, "angles_deg": {"C122–Al121–N4": 106, "Al121–C122–Al119": 116}, "imaginary_wavenumber_per_cm": 365, "stiff_vibrations_per_cm": [1382, 1390, 2981, 3159, 3224], "bonded_neighbours_Å": {"N4": "Al13 1.88, Al16 1.88, Al18 1.89, Al121 1.91", "Al119": "N10 1.91, N5 1.93, N8 1.93, C122 2.21", "Al121": "N4 1.91, C126 2.04, C130 2.04, C122 2.17", "C122": "H125 1.08, H123 1.09, H124 1.09, Al121 2.17, Al119 2.21"}, "bader_charges_e": {"N4": -2.51, "Al119": 2.41, "Al121": 2.42, "C122": -0.99, "sum over the atoms from the gas": -0.04}, "gap_eV": {"r²SCAN+rVV10": 2.56, "HSE06-D3(BJ)": 3.2}, "dipole_e_Å": 1.09, "other_bonds_since_the_reactants": "Al118–C130 and Al120–C126 formed"}, {"state": "the path's end", "is": "a minimum", "energy_eV": -5.52, "lengths_Å": {"Al121–N4": 1.9, "C122–Al119": 1.94, "Al121–C122": 5.57}, "stiff_vibrations_per_cm": [1443, 1445, 3011, 3084, 3090], "bonded_neighbours_Å": {"N4": "Al16 1.84, Al13 1.87, Al18 1.90, Al121 1.90", "Al119": "C122 1.94, N10 1.98, N8 2.00, N5 2.00", "Al121": "N4 1.90, N11 1.98, N2 2.04, C130 1.94", "C122": "H125 1.09, H124 1.09, H123 1.09, Al119 1.94"}, "bader_charges_e": {"N4": -2.51, "Al119": 2.44, "Al121": 2.44, "C122": -0.74, "sum over the atoms from the gas": 0.14}, "gap_eV": {"r²SCAN+rVV10": 1.77, "HSE06-D3(BJ)": 2.48}, "dipole_e_Å": 0.34, "other_bonds_since_the_reactants": "N2–Al121, N11–Al121 and Al120–C126 formed, and Al121–C126 parted"}]}, "structures": {"about": "Positions in Å of the reacting groups and the atoms that hold them, with the vacuum along +z. The slab is periodic in its plane, so two bonded atoms may be printed a cell apart. The minima and saddles are r²SCAN+rVV10's.", "the path's start": "N2 7.21 0.11 16.40; N4 4.48 1.55 16.41; N5 1.86 3.20 16.40; N8 4.36 4.64 16.40; N10 1.87 6.08 16.47; N11 4.36 -1.54 16.40; Al13 3.62 0.07 15.65; Al16 6.19 1.55 15.65; Al18 3.62 3.04 15.65; Al118 8.02 1.55 17.32; Al119 2.71 4.61 17.32; Al120 2.71 -1.51 17.32; Al121 4.48 1.55 18.33; C122 3.53 3.19 19.14; H123 4.09 4.09 18.81; H124 2.48 3.15 18.82; H125 3.50 3.25 20.23; C126 3.53 -0.09 19.14; H127 4.10 -0.98 18.81; H128 3.50 -0.14 20.23; H129 2.48 -0.05 18.82; C130 6.37 1.55 19.14; H131 6.44 1.55 20.23; H132 6.86 0.62 18.81; H133 6.87 2.48 18.82", "the saddle": "N2 7.21 0.11 16.41; N4 4.48 1.56 16.42; N5 1.86 3.19 16.39; N8 4.37 4.64 16.39; N10 1.87 6.07 16.48; N11 4.36 -1.53 16.41; Al13 3.62 0.07 15.66; Al16 6.19 1.55 15.66; Al18 3.61 3.05 15.65; Al118 8.02 1.56 17.31; Al119 2.72 4.61 17.38; Al120 2.70 -1.52 17.31; Al121 4.51 1.51 18.33; C122 3.47 3.30 18.99; H123 4.30 3.79 18.48; H124 2.63 2.82 18.48; H125 3.38 3.45 20.06; C126 3.52 -0.07 19.17; H127 4.06 -0.99 18.89; H128 3.50 -0.08 20.27; H129 2.46 -0.04 18.86; C130 6.36 1.57 19.17; H131 6.38 1.59 20.27; H132 6.89 0.65 18.89; H133 6.87 2.50 18.86", "the path's end": "N2 7.07 0.14 16.53; N4 4.52 1.45 16.32; N5 1.86 3.18 16.44; N8 4.37 4.62 16.44; N10 1.88 6.07 16.40; N11 4.44 -1.38 16.55; Al13 3.50 0.05 15.60; Al16 6.19 1.66 15.57; Al18 3.62 3.03 15.76; Al118 8.05 1.60 17.27; Al119 2.69 4.65 17.52; Al120 2.52 -1.52 17.55; Al121 5.27 0.15 17.49; C122 2.68 4.68 19.46; H123 3.15 3.78 19.87; H124 1.66 4.72 19.85; H125 3.23 5.54 19.85; C126 2.55 -1.49 19.48; H127 3.42 -2.01 19.90; H128 2.53 -0.48 19.90; H129 1.66 -2.01 19.85; C130 5.54 0.40 19.40; H131 4.63 0.66 19.94; H132 5.96 -0.50 19.87; H133 6.25 1.22 19.60"}, "notes_on_the_results": {"doubts": ["By the path's end, N2–Al121, N11–Al121 and Al120–C126 formed, and Al121–C126 parted too. The equation doesn't show that, and the energies include it."]}, "run_times": ["relaxations with the learned potential PET-MAD and D3(BJ) (120 atoms): 26 s on 8 vCPUs (Intel Xeon).", "search for the step's paths with the learned potential PET-MAD and D3(BJ) (133 atoms): 4,665 s on 16 vCPUs (AMD EPYC).", "r²SCAN+rVV10 relaxation in our DFT code, with the learned potential PET-MAD choosing the steps, 4 runs (120 to 133 atoms): 33 to 245 s each on 16 vCPUs (AMD EPYC, Intel Xeon).", "r²SCAN+rVV10 single point in our DFT code, with a search for lower electronic states, 8 runs (120 to 133 atoms): 56 to 541 s each on 16 vCPUs (AMD EPYC, Intel Xeon).", "r²SCAN+rVV10 relaxation of a molecule in our DFT code, with the learned potential PET-MAD choosing the steps (13 atoms): 23 s on 8 vCPUs (AMD EPYC).", "r²SCAN+rVV10 single point of a molecule in our DFT code, with a search for lower electronic states, 2 runs (13 atoms): 24 to 87 s each on 8 vCPUs (AMD EPYC, Intel Xeon).", "r²SCAN+rVV10 search for saddles and their ends in our DFT code, with the learned potential PET-MAD choosing the steps (133 atoms): 1,446 s on 16 vCPUs (AMD EPYC).", "rev-vdW-DF2 single point of a molecule in our DFT code, with a search for lower electronic states (13 atoms): 16 s on 8 vCPUs (AMD EPYC).", "RPBE single point of a molecule in our DFT code, with a search for lower electronic states (13 atoms): 10 s on 8 vCPUs (AMD EPYC).", "HSE06-D3(BJ) single point of a molecule in our DFT code, with a search for lower electronic states (13 atoms): 24 s on 8 vCPUs (AMD EPYC).", "ωB97M-V single point of a molecule in our DFT code, with a search for lower electronic states (13 atoms): 51 s on 8 vCPUs (AMD EPYC).", "rev-vdW-DF2 single point in our DFT code, with a search for lower electronic states (120 atoms): 41 s on 16 vCPUs (AMD EPYC).", "RPBE single point in our DFT code, with a search for lower electronic states (120 atoms): 44 s on 16 vCPUs (AMD EPYC).", "HSE06-D3(BJ) single point in our DFT code, with a search for lower electronic states (120 atoms): 15 s on one H200.", "ωB97M-V single point in our DFT code, with a search for lower electronic states (120 atoms): 41 s on one H200.", "rev-vdW-DF2 single points on 3 structures in our DFT code, with a search for lower electronic states (133 atoms): 452 s on 16 vCPUs (Intel Xeon).", "RPBE single points on 3 structures in our DFT code, with a search for lower electronic states (133 atoms): 442 s on 16 vCPUs (Intel Xeon).", "HSE06-D3(BJ) single points on 3 structures in our DFT code, with a search for lower electronic states (133 atoms): 50 s on one H100.", "ωB97M-V single points on 3 structures in our DFT code, with a search for lower electronic states (133 atoms): 122 s on one H100.", "r²SCAN+rVV10 single points on 3 structures in our DFT code, with a search for lower electronic states (133 atoms): 922 s on 16 vCPUs (Intel Xeon).", "r²SCAN+rVV10 force constants by finite differences in our DFT code, 4 runs (120 to 133 atoms): 282 to 1,224 s each on 16 vCPUs (AMD EPYC, Intel Xeon).", "r²SCAN+rVV10 force constants by finite differences in our DFT code (13 atoms): 178 s on 8 vCPUs (AMD EPYC).", "search for the lowest product with the learned potential PET-MAD and D3(BJ) (133 atoms): 533 s on 16 vCPUs (Intel Xeon)."]}